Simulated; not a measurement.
{"kind": "a ferroelectric domain wall's energy and its barrier to moving", "material": "HfO₂", "phase": "the polar orthorhombic phase (Pca2₁), with its long axis a, its polar and spacer layers of oxygen stacked along b, and its polar axis c. Its non-polar parent is taken as the cubic fluorite", "condition": "a bulk crystal strained across its polar axis, by 0% along a and −1.5% along b, with c relaxed, as in a film", "wall": "180° wall on (010), with the tetragonal pattern reversed and the polar layers in register, which is locally Pbca", "domains": "B is A under the operation (a,b,−c) about a cation's site of the cubic fluorite. The tetragonal pattern is the oxygen columns' alternating shift along a.", "route": "As the wall moves, each oxygen stays within its own tetrahedron of cations. A layer at the wall can shear into the monoclinic phase, which may be lower, and isn't counted as a form of this wall.", "method": "Plane-wave PAW DFT at 0 K, with no applied field and no zero-point energy, in our DFT code, whose builds are named with the runs below. The main method is r²SCAN+rVV10, on whose forces the structures were relaxed. The periodic cell has 132 sites and two walls, and is 54 Å long. Its first two vectors are the single domain's, and its third was free, under that domain's own stress, so that the energies are enthalpies. The two domains were joined at a plane and relaxed, from 1 start. The learned potential PET-MAD then relaxed 15 shaken or shifted copies of one wall, and found no other low form that passed our tests, which bar a sheared one. The step is a climbing elastic band of 11 images, on which one wall moves by 4.94 Å to its next like place, everywhere at once. PET-MAD relaxed 4 starting paths, and DFT 2 of them, with steps that the potential proposed. The barrier counts from the wall's own form, and a band can pass a monoclinic layer that lies lower than its images show. For those starts and steps, a rough term for long-range electric fields was added to the potential. All that was done again in r²SCAN and PBEsol, each from its own relaxed crystal. The values in LDA and HSE06 are single points on the main method's structures, stretched to each one's own lattice, which tend to agree better than separate relaxations would. Our DFT code's energies are on a 4×4×1 k-mesh through Γ, where the relaxations had it shifted, at a cutoff of 540 eV (510 in HSE06). Its search for lower electronic states was on for each of those points, which were closed shells, without spin. A real wall moves far more easily, by small nuclei and with the help of heat.", "numerical_checks": "In a few early wurtzites and PbTiO₃, VASP's wall energies and barriers on the same structures lay within 3% of these. In 19 walls a search three times as wide changed no energy by over 0.1%, and lowered no barrier by over 3.4 mJ/m² (7%). In short cells of 17 wurtzites and PbTiO₃ the RPA's wall energies lay 3 to 14% over r²SCAN's, and its barriers within 9%. In AgI, CuI and CuBr its energies were 25 to 290% higher, and its barriers up to 41%. In nine fluorites its energies lay within 3%, but for the Pbca wall's, which were about 10 mJ/m² (35 to 71%) lower, and its barriers were up to 54% higher. In longer cells GaN's values moved by under 1%, and the energy and barrier of PbTiO₃'s 90° wall by 1.5 and 11%.", "series": ["The 180° wall on (010), with the tetragonal pattern reversed and the polar layers in register, which is locally Pbca, moving so that each oxygen stays within its own tetrahedron of cations, in bulk HfO₂ that is strained across its polar axis, changing the strain along b"], "lab_check": "No measured wall energy, barrier or binding energy was found for HfO₂ or ZrO₂, so these values are unchecked. Of the first twelve 180° walls calculated in Hf₀.₅Zr₀.₅O₂, the main method's lowest is the one that is locally Pbca, which is the one that has been imaged (PMC8814215). That is a weak test, since earlier calculations agree. A preprint's line scans find more La at two of HfO₂'s walls than in the domains (arXiv:2603.15041), and our mark, set beforehand, was that La paired with a vacancy binds by over 0.05 eV at more than half of the walls. It does so at four of the six that were calculated, one of them by only 0.07 eV, and the other two give no binding, since the vacancy hops. That too is weak, as it tests only a sign, and our rule for telling a hop was settled after those runs.", "wall_energy_mJ_per_m2": {"r²SCAN+rVV10": -56.9, "r²SCAN": -45.5, "PBEsol": -48.6, "LDA": -56.6, "HSE06": -38.1}, "barrier_to_one_step_mJ_per_m2": {"r²SCAN+rVV10": 625.0, "r²SCAN": 603.2, "PBEsol": 568.0, "LDA": 590.9, "HSE06": 564.9}, "agreement": "The methods agree on the sign of the wall's energy, and span 33% of the largest value. The methods agree on the sign of the barrier, and span 10% of the largest value.", "frame": "The wall lies in the xy plane, with the domain A above it and B below, and a step moves it upwards, so that B grows. From the non-polar parent, A's cations are shifted against its anions towards +x, and B's towards −x, and at a 90° wall both towards +z as well. A row is a line of atoms along x.", "in_r²SCAN+rVV10": {"single_domain": {"lattice_Å": {"a": 5.231, "b": 4.942, "c": 5.069}, "tensile_stress_GPa": {"a": -1.9, "b": -5.6, "c": 0.0}, "change_of_polarisation_as_the_wall_passes_by_Berry_phases_µC_per_cm2": 113.0}, "expansion_across_the_wall_pm": -4, "offset_of_A's_cation_lattice_from_B's_along_x_and_y_pm": [-9, 0], "rows_across_the_wall": {"columns": "element, height above the wall (Å), shift along x (Å) from the middle of its four cations in the cubic parent", "rows": ["O -7.4 0.593", "O -7.4 0.595", "O -4.9 -0.005", "O -4.9 -0.006", "O -2.5 0.617", "O -2.5 0.628", "O 0.0 0.016", "O 0.0 -0.016", "O 2.5 -0.628", "O 2.5 -0.617", "O 4.9 0.005", "O 4.9 0.005", "O 7.4 -0.595", "O 7.4 -0.593"]}, "bonds_and_charges": {"about": "An ion's neighbours are the counter-ions within 1.27 times the mean of its three shortest bonds.", "in_a_domain": {"O": {"least_and_most_Bader_charge": [-1.37, -1.36]}, "Hf": {"ions_by_number_of_neighbours": {"7": 4}, "shortest_mean_longest_bond_Å": [2.017, 2.137, 2.213], "least_and_most_Bader_charge": [2.73, 2.73]}}, "within_2.9_Å_of_the_wall": {"O": {"least_and_most_Bader_charge": [-1.37, -1.36]}, "Hf": {"ions_by_number_of_neighbours": {"7": 4}, "shortest_mean_longest_bond_Å": [2.017, 2.135, 2.202], "least_and_most_Bader_charge": [2.73, 2.73]}}, "the_same_at_the_top_of_the_step": {"O": {"least_and_most_Bader_charge": [-1.38, -1.34]}, "Hf": {"ions_by_number_of_neighbours": {"7": 2, "8": 2}, "shortest_mean_longest_bond_Å": [2.02, 2.175, 2.526], "least_and_most_Bader_charge": [2.72, 2.76]}}}, "step": {"wall's_area_in_the_cell_Å2": 26.5, "images'_energies_meV": [0, 47, 339, 801, 1034, 602, 291, 616, 1034, 786, 322, 49, 0], "share_of_the_step's_dipole_by_formal_charges": [0.0, 0.02, 0.12, 0.24, 0.37, 0.49, 0.49, 0.51, 0.63, 0.77, 0.89, 0.97, 1.0], "furthest_move": "O, by 1.82 Å", "order": "The cell's 2 moving rows go one after another.", "field_that_would_tilt_every_image_below_the_start_to_first_order_MV_per_cm": 37.0}}, "in_r²SCAN": {"lattice_Å": {"a": 5.246, "b": 4.955, "c": 5.084}, "tensile_stress_GPa": {"a": -1.8, "b": -5.6, "c": 0.0}, "change_of_polarisation_as_the_wall_passes_by_Berry_phases_µC_per_cm2": 109.1}, "in_PBEsol": {"lattice_Å": {"a": 5.228, "b": 4.942, "c": 5.068}, "tensile_stress_GPa": {"a": -1.8, "b": -5.3, "c": 0.0}, "change_of_polarisation_as_the_wall_passes_by_Berry_phases_µC_per_cm2": 113.5}, "band_edges": {"about": "On the k-mesh, with the potentials lined up in the middles of the domains.", "r²SCAN+rVV10": {"gap_of_a_single_domain_eV": 4.995, "gap_of_the_cell_with_walls_eV": 4.916, "shifts_of_its_valence_and_conduction_edges_eV": [-0.01, -0.09]}, "HSE06": {"gap_of_a_single_domain_eV": 6.129, "gap_of_the_cell_with_walls_eV": 6.049, "shifts_of_its_valence_and_conduction_edges_eV": [-0.01, -0.09]}}, "structure_in_r²SCAN+rVV10": {"about": "The atoms within 5.5 Å of the plane where the domains were joined, in Å.", "cell": [[5.069, 0.0, 0.0], [0.0, 5.231, 0.0], [0.0, 0.0, 54.293]], "atoms": ["O 1.312 1.373 -4.707", "O 3.847 1.242 -4.707", "O 1.311 3.992 -5.149", "O 3.846 3.855 -5.149", "Hf 0.051 2.795 -3.789", "Hf 2.586 -0.180 -3.789", "O 1.926 0.658 -2.069", "O 4.461 1.957 -2.069", "O 1.937 3.276 -2.851", "O 4.472 4.570 -2.851", "Hf 0.033 0.184 -1.131", "Hf 2.568 2.431 -1.131", "O 1.286 1.372 0.236", "O 3.821 1.243 0.236", "O 1.255 3.858 -0.240", "O 3.789 3.988 -0.240", "Hf -0.027 2.800 1.127", "Hf 2.508 -0.184 1.127", "O 0.604 1.954 2.847", "O 3.138 0.661 2.847", "O 0.615 4.573 2.065", "O 3.149 3.274 2.065", "Hf -0.045 0.180 3.785", "Hf 2.489 2.435 3.785", "O 1.230 1.239 5.145", "O 3.764 1.376 5.145", "O 1.229 3.857 4.703", "O 3.763 3.989 4.703"]}, "run_times": ["r²SCAN+rVV10 relaxation of the unit cell in our DFT code, with starts or steps proposed by the learned potential PET-MAD, and its Berry phases, 2 runs (12 atoms): 73 to 414 s each on 8 vCPUs (AMD EPYC, Intel Xeon).", "r²SCAN+rVV10 relaxations and elastic bands of a clean wall in our DFT code, with starts or steps proposed by the learned potential PET-MAD and a rough term for long-range fields (132 atoms): 12,989 s on 16 vCPUs (AMD EPYC).", "r²SCAN+rVV10 single points in our DFT code, with a search for lower electronic states (132 atoms): 1,178 s on 16 vCPUs (AMD EPYC).", "LDA relaxation of the unit cell in our DFT code, with starts or steps proposed by the learned potential PET-MAD, and its Berry phases, 2 runs (12 atoms): 55 to 126 s each on 8 vCPUs (AMD EPYC).", "LDA single points in our DFT code, with a search for lower electronic states (132 atoms): 480 s on 16 vCPUs (AMD EPYC 9755).", "HSE06 relaxation of the unit cell in our DFT code, with starts or steps proposed by the learned potential PET-MAD, 2 runs (12 atoms): 63 to 87 s each on 8 vCPUs (AMD EPYC, Intel Xeon).", "HSE06 single points in our DFT code, with a search for lower electronic states (132 atoms): 172 s on one H100.", "r²SCAN relaxation of the unit cell in our DFT code, with starts or steps proposed by the learned potential PET-MAD, and its Berry phases, 2 runs (12 atoms): 61 to 381 s each on 8 vCPUs (AMD EPYC, Intel Xeon).", "r²SCAN relaxations and elastic bands of a clean wall in our DFT code, with starts or steps proposed by the learned potential PET-MAD and a rough term for long-range fields, 2 runs (132 atoms): 10,954 to 30,516 s each on 16 vCPUs (Intel Xeon, Intel Xeon 6975P-C).", "r²SCAN single points in our DFT code, with a search for lower electronic states (132 atoms): 926 s on 16 vCPUs (AMD EPYC).", "PBEsol relaxation of the unit cell in our DFT code, with starts or steps proposed by the learned potential PET-MAD, and its Berry phases, 2 runs (12 atoms): 63 to 72 s each on 8 vCPUs (AMD EPYC).", "PBEsol relaxations and elastic bands of a clean wall in our DFT code, with starts or steps proposed by the learned potential PET-MAD and a rough term for long-range fields (132 atoms): 10,250 s on 16 vCPUs (AMD EPYC).", "PBEsol single points in our DFT code, with a search for lower electronic states (132 atoms): 277 s on 16 vCPUs (AMD EPYC)."]}